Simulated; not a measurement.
{"formula": "Cs2Ag3Br5", "space_group": "C2/m", "property": "band gap", "method": {"name": "HSE06, without phonons or spin–orbit coupling, but for the values that name the coupling", "program": "dft", "known_error": "In our tests on 80 compounds of Cu or Ag, HSE06 missed the measured gap by 0.35 eV on average, and was usually too narrow."}, "notes": ["HSE06's band edges were sought on its k-mesh, at points where the ground state's bands lie at or near their edges, and where its own levels pointed to a narrower gap. So a place that symmetry doesn't fix is usually taken from those bands, and is only rough.", "Coordinates of k are in the reciprocal axes of the conventional cell."], "structure": {"cell": {"a": 15.896, "b": 4.424, "c": 9.714, "beta": 112.29}, "sites": [["Cs", "4i", 0.1739, 0, 0.7128], ["Ag", "2a", 0, 0, 0], ["Ag", "4i", 0.4463, 0, 0.7424], ["Br", "2d", 0, 0.5, 0.5], ["Br", "4i", 0.1569, 0, 0.3237], ["Br", "4i", 0.3886, 0, 0.0382]], "relaxed_in": "r²SCAN+rVV10", "starting_structure": "a calculated one, made by putting other elements into a structure from the Materials Project or the Crystallography Open Database and relaxing it with the learned potential PET-OMat"}, "values": {"band_gap_eV": 3.16, "gap_type": "indirect", "valence_top_at": "near k = (0.97, 0.42, −0.5)", "conduction_bottom_at": "Γ", "least_direct_gap_eV": 3.33, "least_direct_gap_at": "Γ", "band_gap_with_spin_orbit_eV": 3.15}, "ground_state": {"method": "r²SCAN+rVV10", "program": "dft", "energy_above_hull_meV_per_atom": 8, "band_gap_eV": 2.33, "magnetic_order": "none"}, "notes_on_the_results": {"notes": ["The gap with spin–orbit coupling is HSE06's, less the 0.01 eV that the coupling takes from the gap in r²SCAN on this structure."]}, "run_times": {"this_property": ["HSE06 single point with band energies (10 atoms, 36 k-points, bands at 4 k-points): 25 s on 16 vCPUs (Intel Xeon).", "r²SCAN single point, 2 runs (10 atoms): 10 s (36 k-points) and 17 s (120 k-points) on 4 vCPUs (Intel Xeon).", "r²SCAN single point with band energies (10 atoms, 36 k-points, bands at 86 k-points): 9 s on 16 vCPUs (Intel Xeon).", "r²SCAN single point with band energies, 2 runs (10 atoms, 36 k-points): 10 s (bands at 15 k-points) and 14 s (bands at 35 k-points) on 4 vCPUs (Intel Xeon).", "r²SCAN+SOC single point with band energies (10 atoms, 36 k-points, with a search for the band edges over many further k-points): 25 s on 16 vCPUs (Intel Xeon).", "Together these used 19 vCPU-minutes.", "Of these, the runs added for a study of the band edges with spin–orbit coupling (methods run: r²SCAN, r²SCAN+SOC) used 12 vCPU-minutes.", "A calculation may also rest on runs that weren't added for it."]}}